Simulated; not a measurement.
{"title": "The resistivity that dilute P adds to Rh", "method": "Plane-wave PAW DFT in our DFT code, at 570 eV with a Fermi–Dirac smearing of 0.1 eV. In a small cell of 64 sites, r²SCAN relaxed each defect from one or more shaken starts with no symmetry, and the lowest end was searched for lower electronic and magnetic states in each functional but LAK, which is run without spin, and only where r²SCAN finds no moment. A moment that gains under 0.01 eV is dropped. That form, and up to two within 0.2 eV of it, were then relaxed with their symmetry held in a large cell of 216 sites at the crystal's own lattice, which chose between them. The resistivity is that of a lone defect in the infinite metal, to all orders in the large cell's self-consistent potential (on 3×3×3 k-points), and is averaged over its equivalent sites and orientations. One at.% is one defect for each 100 of the crystal's atoms. PBEsol, RPBE and LAK take the same structure, scaled to their own volume of the crystal. It's the cold, dilute limit, with no phonons, clusters or Kondo effect, and with no spin–orbit coupling unless that is named.", "our tests": "In our r²SCAN tests on about ten symmetric defects in six good metals, a denser mesh or a smearing of 0.04 eV changed the resistivity by at most 2%, and a cell of half the size by at most 4% (or 5% for one very weak scatterer). On 28 impurities' places, about twice as many fresh starts of the same kinds found nothing lower by more than about 0.01 eV, but other kinds of start often did. The functionals' spread is no bound on the error. Every guest between the sites also had a separate search, which began with it in a host atom's place. That found a lower form for about one in twelve, all in compounds, and their records give that form or tell of it. About half of all the guests between the sites also had a wider search in VASP, which led to a form lower than ours for about 4% of them, so some of the rest probably have one too. Where H, B, C, N, O, F, P, S, Cl or Ar stands for a host atom, it was also searched from farther off that site. That found a lower form or pair at about one site in five, as their records say. Other guests had that search only in a few roomy hosts. About 600 of the searched sites also had a wider search in VASP, which led to a still lower form or pair at about 4% of them, so some of the rest probably have one too.", "lab check": "This method passed its lab check on elemental metals. The main method differed from the measured residual resistivities of 67 solutes and vacancies, in 12 elemental metals, by 30% on average, where our limit for passing is 35%. The 6 vacancies were off by a factor of 1.6 on average (5 too high), and the 12 solutes in cobalt by a factor of 1.6 on average (11 too low). The worst was a magnetic solute, too low by a factor of 4.9 in r²SCAN, but within a quarter in three other functionals. The main method differed from 6 less certain values, among them Ru's only two, by a factor of 2.3 on average. We found no measurement for Rh, Ir or a compound.", "host": {"formula": "Rh", "structure": "fcc", "space group": "Fm-3m (225)", "a, b and c in r²SCAN, Å": [3.802, 3.802, 3.802]}, "defects": [{"defect": "P between the sites", "the added resistivity in the dilute limit, in µΩ·cm per at.%, as a mean over directions": {"r²SCAN": 3.58, "PBEsol": 3.67, "RPBE": 3.7, "LAK": 3.53}, "the methods' range, as % of their mean": 5, "that resistivity from the small cell, in r²SCAN": {"relaxed": 3.36}, "the relaxed defect, in r²SCAN": {"nearest atoms' distances from it, Å (and those of their sites in the perfect crystal)": ["6 Rh at 2.15 (1.90)"], "largest move of a host atom, Å": 0.25, "swelling of the crystal at a fixed number of sites, Å³, from the stress": 19.6, "Bader charge, e": 0.56}, "search": {"starts": 3, "of which ended in this form": 2, "next lowest ends, in r²SCAN": [{"eV higher, in the small cell": 2.44, "nearest atoms": {"Rh": 4}, "shortest distance, Å": 2.04}]}}, {"defect": "P on the Rh site", "the added resistivity in the dilute limit, in µΩ·cm per at.%, as a mean over directions": {"r²SCAN": 3.74, "PBEsol": 3.8, "RPBE": 3.89, "LAK": 3.75}, "the methods' range, as % of their mean": 4, "that resistivity from the small cell, in r²SCAN": {"relaxed": 3.7, "with the host's atoms left on their sites": 3.7}, "the relaxed defect, in r²SCAN": {"nearest atoms' distances from it, Å (and those of their sites in the perfect crystal)": ["12 Rh at 2.66 (2.69)"], "largest move of a host atom, Å": 0.02, "swelling of the crystal at a fixed number of sites, Å³, from the stress": -1.9, "Bader charge, e": -0.1}, "search": {"starts": 2, "of which ended in this form": 2}}], "where it sits": {"about": "Each place's energy over the lowest one's, in eV, with any host atom that it replaces returned to the crystal. Vibrations are left out, and this doesn't say how much dissolves.", "between the sites": {"r²SCAN": 0.97, "PBEsol": 1.37, "RPBE": 0.72}, "on the Rh site": {"r²SCAN": 0.0, "PBEsol": 0.0, "RPBE": 0.0}}, "series": ["The resistivity of P between the sites in conductors for wiring", "The resistivity of foreign atoms between the sites of Rh", "The resistivity of P in place of an atom in conductors for wiring", "The resistivity of foreign atoms on the Rh site of Rh"], "structures, in r²SCAN": {"crystal": {"primitive vectors, Å": [[0.0, 1.9011, 1.9011], [1.9011, 0.0, 1.9011], [1.9011, 1.9011, 0.0]], "atoms, Å": ["Rh 0 0 0"], "supercell, in primitive vectors": [[6, 0, 0], [0, 6, 0], [0, 0, 6]]}, "P between the sites": {"place in the crystal, Å": [1.901, 1.901, 1.901], "nearest atoms, from there": ["P 0 0 0", "Rh 0 0 -2.15", "Rh 0 -2.15 0", "Rh 2.15 0 0", "Rh -2.15 0 0", "Rh 0 2.15 0", "Rh 0 0 2.15", "Rh -1.926 -1.926 -1.926", "Rh 1.926 1.926 -1.926", "Rh 1.926 -1.926 1.926", "Rh 1.926 1.926 1.926", "Rh -1.926 -1.926 1.926", "Rh -1.926 1.926 -1.926", "Rh -1.926 1.926 1.926", "Rh 1.926 -1.926 -1.926"]}, "P on the Rh site": {"place in the crystal, Å": [0.0, 0.0, 0.0], "nearest atoms, from there": ["P 0 0 0", "Rh 1.884 1.884 0", "Rh -1.884 -1.884 0", "Rh 1.884 0 1.884", "Rh 0 -1.884 1.884", "Rh -1.884 0 -1.884", "Rh 0 1.884 -1.884", "Rh 0 1.884 1.884", "Rh -1.884 0 1.884", "Rh -1.884 1.884 0", "Rh 0 -1.884 -1.884", "Rh 1.884 0 -1.884", "Rh 1.884 -1.884 0", "Rh 0 0 3.804", "Rh 0 3.804 0", "Rh -3.804 0 0", "Rh 3.804 0 0", "Rh 0 -3.804 0", "Rh 0 0 -3.804"]}}, "run_times": ["r²SCAN relaxation of the perfect crystal in our DFT code (1 atoms): 4 s on 8 vCPUs (AMD EPYC).", "r²SCAN relaxations from several starts, without symmetry, in our DFT code, 2 runs (64 to 65 atoms): 1,255 to 2,235 s each on 16 vCPUs (AMD EPYC).", "r²SCAN search for lower electronic states in our DFT code, 2 runs (64 to 65 atoms): 911 to 1,943 s each on 16 vCPUs (AMD EPYC).", "PBEsol stresses of the perfect crystal, for its volume, in our DFT code (1 atoms): 6 s on 8 vCPUs (AMD EPYC).", "PBEsol search for lower electronic states in our DFT code, 2 runs (64 to 65 atoms): 180 to 353 s each on 16 vCPUs (AMD EPYC).", "RPBE stresses of the perfect crystal, for its volume, in our DFT code (1 atoms): 6 s on 8 vCPUs (AMD EPYC).", "RPBE search for lower electronic states in our DFT code, 2 runs (64 to 65 atoms): 190 to 554 s each on 16 vCPUs (AMD EPYC).", "r²SCAN relaxation in our DFT code, 2 runs (216 to 217 atoms): 104 to 228 s each on 16 vCPUs (AMD EPYC).", "r²SCAN residual resistivity in our DFT code, 5 runs (64 to 217 atoms): 40 to 542 s each on 16 vCPUs (AMD EPYC).", "PBEsol residual resistivity in our DFT code, 2 runs (216 to 217 atoms): 233 to 333 s each on 16 vCPUs (AMD EPYC).", "RPBE residual resistivity in our DFT code, 2 runs (216 to 217 atoms): 319 to 488 s each on 16 vCPUs (AMD EPYC).", "LAK stresses of the perfect crystal, for its volume, in our DFT code (1 atoms): 7 s on 8 vCPUs (AMD EPYC).", "LAK residual resistivity in our DFT code, 2 runs (216 to 217 atoms): 431 to 514 s each on 16 vCPUs (AMD EPYC).", "r²SCAN single point on the perfect supercell in our DFT code, 2 runs (64 to 216 atoms): 8 to 33 s each on 16 vCPUs (AMD EPYC).", "PBEsol single point on the perfect supercell in our DFT code (216 atoms): 31 s on 16 vCPUs (AMD EPYC).", "RPBE single point on the perfect supercell in our DFT code (216 atoms): 27 s on 16 vCPUs (AMD EPYC).", "r²SCAN stresses of the perfect crystal, for its volume, in our DFT code (1 atoms): 9 s on 8 vCPUs (AMD EPYC)."]}